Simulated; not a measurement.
{"formula": "Nb6VRu", "space_group": "I4/mmm", "property": "electric field gradients and quadrupole couplings", "method": {"name": "r²SCAN", "program": "dft", "known_error": "In our tests on 74 crystals, none a known magnet or with a U, 83 quadrupole couplings lay typically 10% from the measured ones, but small ones can be far off, and in four salts with nearly degenerate d orbitals Fe's Mössbauer splittings were mostly 1.6 to 3 times too large."}, "notes": ["The gradients are for atoms at rest. Vzz is the tensor's principal value of largest size. A coupling is the size of eQVzz/h, for the isotope's tabulated quadrupole moment Q (Stone, IAEA, INDC(NDS)-0833, 2021). A site's number counts its element's sites in the structure's order.", "The gradients are those of the magnetic state, whose order, uneven filling of the orbitals or slight distortion can give a site a gradient or an asymmetry that the structure's symmetry forbids. Where it makes a site's atoms differ, the largest is given. An NQR line leaves out the hyperfine field of that order, which would split it.", "The remaining notes are on the crystal's structure and ground state.", "r²SCAN can give a metal moments that are too large, or that the real one lacks, and can choose the wrong order."], "caution": "Some of these results are doubtful; see the notes after them.", "structure": {"cell": {"a": 4.562, "c": 12.941}, "sites": [["Nb", "4e", 0, 0, 0.2457], ["Nb", "8g", 0, 0.5, 0.1207], ["V", "2a", 0, 0, 0], ["Ru", "2b", 0, 0, 0.5]], "relaxed_in": "r²SCAN", "starting_structure": "a calculated one from the Alexandria database"}, "values": {"sites": {"Nb1": {"Vzz_1e21_V_per_m2": 2.73, "asymmetry": 0.04, "Vzz_axis": "along c", "isotope": "93Nb", "quadrupole_coupling_size_MHz": 21.1, "highest_NQR_line_MHz": 3.52}, "Nb2": {"Vzz_1e21_V_per_m2": -1.84, "asymmetry": 0.18, "Vzz_axis": "at right angles to c", "isotope": "93Nb", "quadrupole_coupling_size_MHz": 14.2, "highest_NQR_line_MHz": 2.36}, "V": {"Vzz_1e21_V_per_m2": -2.68, "asymmetry": 0.04, "isotope": "51V", "quadrupole_coupling_size_MHz": 3.37, "highest_NQR_line_MHz": 0.723}, "Ru": {"Vzz_1e21_V_per_m2": -0.74, "asymmetry": 0.05, "isotope": "101Ru", "quadrupole_coupling_size_MHz": 8.28, "highest_NQR_line_MHz": 2.48}}}, "ground_state": {"method": "r²SCAN", "program": "dft", "energy_above_hull_meV_per_atom": 32, "magnetic_order": "antiferromagnetic", "kind_of_order_is_decided_in_this_method": false}, "notes_on_the_results": {"notes": ["At Nb2, a coarser mesh of k-points changes the gradient by 10%.", "By Löwdin's projections, Nb1's d orbitals hold 4.40 electrons, and dxy + dx²−y² − (dxz + dyz)/2 − dz² is 0.00, with z along the axis of Vzz; Nb2's d orbitals hold 4.32 electrons, and dxy + dx²−y² − (dxz + dyz)/2 − dz² is +0.12, with z along the axis of Vzz. These counts move charge from anions to cations, so they compare only between sites with like neighbours, and to about 0.03 electron. A positive imbalance makes Vzz more positive, but uneven p orbitals, which aren't counted, often outweigh it.", "At V and Ru, a coarser mesh of k-points may change the gradient by up to a quarter, or by 0.04 × 10²¹ V/m² where it is small.", "The remaining notes are on the crystal's structure and ground state.", "The magnetic order is undecided, since the lowest states are too close to rank with confidence."]}, "run_times": {"this_property": ["r²SCAN single point with electric field gradients, 2 runs (16 atoms, spin-polarised): 48 s (320 k-points) and 80 s (720 k-points) on 16 vCPUs (AMD EPYC).", "r²SCAN single point (16 atoms, 400 k-points, spin-polarised): 59 s on 16 vCPUs (AMD EPYC).", "Together these used 50 vCPU-minutes."]}}